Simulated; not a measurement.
{"formula": "Ba2MnPtO6", "space_group": "P-3m1", "property": "altermagnetism and spin splitting", "method": {"name": "r²SCAN+U (U = 1.7 eV on Mn)", "program": "dft", "known_error": "Its classing of a given order agreed with a second analysis for all 137 antiferromagnets in our tests, so it is as sure as the calculated order and structure."}, "notes": ["These values belong to the calculated collinear order, which may well not be the real one, and another order would have others.", "The values leave out spin–orbit coupling.", "The remaining notes are on the crystal's structure and ground state.", "In our tests on oxides, the gap in r²SCAN with a U missed measured ones by 0.5 eV on average, and was about as often too wide as too narrow.", "r²SCAN+U can choose the wrong magnetic order, or give one to a crystal that really has none."], "structure": {"cell": {"a": 5.712, "c": 5.12}, "sites": [["Ba", "2d", "1/3", "2/3", 0.2364], ["Mn", "1a", 0, 0, 0], ["Pt", "1b", 0, 0, 0.5], ["O", "6i", 0.1511, 0.8489, 0.7667]], "relaxed_in": "r²SCAN+U (U = 1.7 eV on Mn)", "starting_structure": "a calculated one from the Alexandria database"}, "values": {"is_altermagnet": false, "largest_spin_moment_within_a_sphere_μB": 2.59}, "ground_state": {"method": "r²SCAN+U", "program": "dft", "energy_above_hull_meV_per_atom": 16, "magnetic_order": "antiferromagnetic"}, "notes_on_the_results": {"notes": ["In the calculated order, spins are opposed in all of the Mn–Mn pairs at 5.12 Å and in 2/3 at 5.71 Å. The real crystal's pattern can be another.", "It isn't an altermagnet, since a translation takes one spin's atoms to the other's, which makes the two spins' bands the same at every k-point. None of the orders that were searched is one."]}}